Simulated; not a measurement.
{"formula": "La4CoMn3O12", "space_group": "P-1", "property": "electric field gradients and quadrupole couplings", "method": {"name": "r²SCAN+U (U = 2.3 eV on Co and 1.7 eV on Mn)", "program": "dft", "known_error": "In our tests on 74 crystals, none a known magnet or with a U, 83 quadrupole couplings lay typically 10% from the measured ones, but small ones can be far off, and in four salts with nearly degenerate d orbitals Fe's Mössbauer splittings were mostly 1.6 to 3 times too large."}, "notes": ["The gradients are for atoms at rest. Vzz is the tensor's principal value of largest size. A coupling is the size of eQVzz/h, for the isotope's tabulated quadrupole moment Q (Stone, IAEA, INDC(NDS)-0833, 2021). A site's number counts its element's sites in the structure's order.", "The gradients are those of the magnetic state, whose order, uneven filling of the orbitals or slight distortion can give a site a gradient or an asymmetry that the structure's symmetry forbids. Where it makes a site's atoms differ, the largest is given. An NQR line leaves out the hyperfine field of that order, which would split it.", "The remaining notes are on the crystal's structure and ground state.", "r²SCAN+U can choose the wrong magnetic order, or give one to a crystal that really has none."], "caution": "The crystal's structure or ground state is in some doubt; see the notes after the results.", "structure": {"cell": {"a": 5.526, "b": 5.563, "c": 7.825, "alpha": 89.8, "beta": 90.16, "gamma": 90.67}, "sites": [["La", "2i", 0.0101, 0.4643, 0.2475], ["La", "2i", 0.4965, 0.9689, 0.248], ["Co", "1a", 0, 0, 0], ["Mn", "1b", 0, 0, 0.5], ["Mn", "1e", 0.5, 0.5, 0], ["Mn", "1h", 0.5, 0.5, 0.5], ["O", "2i", 0.0688, 0.9897, 0.7416], ["O", "2i", 0.2285, 0.7043, 0.4615], ["O", "2i", 0.2317, 0.7117, 0.037], ["O", "2i", 0.2814, 0.2112, 0.4611], ["O", "2i", 0.2902, 0.2291, 0.0401], ["O", "2i", 0.4249, 0.4871, 0.7586]], "relaxed_in": "r²SCAN+U (U = 2.3 eV on Co and 1.7 eV on Mn)", "starting_structure": "a guess, made by putting other elements into another crystal's structure, and relaxing or resizing it with learned potentials"}, "values": {"sites": {"La1": {"Vzz_1e21_V_per_m2": -10.4, "asymmetry": 0.38, "isotope": "139La", "quadrupole_coupling_size_MHz": 52.0, "highest_NQR_line_MHz": 11.0}, "La2": {"Vzz_1e21_V_per_m2": -10.7, "asymmetry": 0.44, "isotope": "139La", "quadrupole_coupling_size_MHz": 53.1, "highest_NQR_line_MHz": 11.1}, "Co": {"Vzz_1e21_V_per_m2": 10.5, "asymmetry": 0.1, "Vzz_axis": "at 57° to its shortest bond (to O)", "isotope": "59Co", "quadrupole_coupling_size_MHz": 107, "highest_NQR_line_MHz": 22.8}, "Mn1": {"Vzz_1e21_V_per_m2": -2.27, "asymmetry": 0.27, "isotope": "55Mn", "quadrupole_coupling_size_MHz": 18.1, "highest_NQR_line_MHz": 5.35}, "Mn2": {"Vzz_1e21_V_per_m2": -0.56, "asymmetry": 0.22, "isotope": "55Mn", "quadrupole_coupling_size_MHz": 4.49, "highest_NQR_line_MHz": 1.34}, "Mn3": {"Vzz_1e21_V_per_m2": 0.99, "asymmetry": 0.8, "isotope": "55Mn", "quadrupole_coupling_size_MHz": 7.86, "highest_NQR_line_MHz": 2.15}, "O1": {"Vzz_1e21_V_per_m2": 5.81, "asymmetry": 0.22, "isotope": "17O", "quadrupole_coupling_size_MHz": 3.6, "highest_NQR_line_MHz": 1.07}, "O2": {"Vzz_1e21_V_per_m2": 5.89, "asymmetry": 0.3, "isotope": "17O", "quadrupole_coupling_size_MHz": 3.65, "highest_NQR_line_MHz": 1.08}, "O3": {"Vzz_1e21_V_per_m2": 6.78, "asymmetry": 0.11, "isotope": "17O", "quadrupole_coupling_size_MHz": 4.2, "highest_NQR_line_MHz": 1.26}, "O4": {"Vzz_1e21_V_per_m2": 6.09, "asymmetry": 0.15, "isotope": "17O", "quadrupole_coupling_size_MHz": 3.77, "highest_NQR_line_MHz": 1.13}, "O5": {"Vzz_1e21_V_per_m2": 6.88, "asymmetry": 0.13, "isotope": "17O", "quadrupole_coupling_size_MHz": 4.26, "highest_NQR_line_MHz": 1.27}, "O6": {"Vzz_1e21_V_per_m2": 7.2, "asymmetry": 0.14, "isotope": "17O", "quadrupole_coupling_size_MHz": 4.46, "highest_NQR_line_MHz": 1.33}}}, "ground_state": {"method": "r²SCAN+U", "program": "dft", "energy_above_hull_meV_per_atom": 0, "magnetic_order": "ferromagnetic", "kind_of_order_is_decided_in_this_method": false}, "notes_on_the_results": {"notes": ["By Löwdin's projections, Co's d orbitals hold 7.21 electrons, and dxy + dx²−y² − (dxz + dyz)/2 − dz² is +0.39, with z along the axis of Vzz. These counts move charge from anions to cations, so they compare only between sites with like neighbours, and to about 0.03 electron. A positive imbalance makes Vzz more positive, but uneven p orbitals, which aren't counted, often outweigh it.", "At La1, La2, Mn1, Mn2, Mn3, O1, O2, O3, O4, O5 and O6, a coarser mesh of k-points may change the gradient by up to a quarter, or by 0.04 × 10²¹ V/m² where it is small.", "The remaining notes are on the crystal's structure and ground state.", "The gap depends on the magnetic order: on the k-points of the final runs in r²SCAN+U, an order with opposed spins at +17.8 meV per Co or Mn atom has a gap of about 0.5 eV, where the given order has none.", "The electrons with a U may settle in several states, and this is the lowest that a search found in this cell.", "The crystal comes out as a metal with its U, which suits insulators: a U favours moments, and an order of charges or orbitals that would open a gap can be missed."]}, "run_times": {"this_property": ["r²SCAN+U single point with electric field gradients, 2 runs (20 atoms, spin-polarised): 1.9 min (378 k-points) and 3.5 min (768 k-points) on 16 vCPUs (AMD EPYC).", "r²SCAN+U single point (20 atoms, 512 k-points, spin-polarised): 3.6 min on 16 vCPUs (AMD EPYC).", "Together these used 2.4 vCPU-hours."]}}